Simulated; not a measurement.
{"step": "Mo(CH2CHCH2)Cp(CO)* → MoCp(CO)* + CH2CHCH2*", "abbreviations": {"Cp": "cyclopentadienyl, C5H5"}, "face": "Mo(321)", "about": "Part of a network of reactions for the thermal atomic layer deposition of Mo on itself. The slab was cut from the crystal at rev-vdW-DF2's lattice (a = 3.149 Å), and is 8.2 Å thick, with its lowest 45% of atoms held. It has narrow (110) terraces, between close-packed steps. In rev-vdW-DF2's tests of this slab with Cl, CO and an adatom, a finer k-mesh than the energies' moved an energy of adsorption by up to 0.02 eV (0.9%), a wider cell (where the site was the same) by 0.010 eV (0.5%), and more held layers by 0.007 eV (0.4%), where the percentages are of those energies' mean size.", "method": "Plane-wave PAW DFT in our DFT code. rev-vdW-DF2 made the structures and vibrations, from starts that learned potentials proposed, and r²SCAN+rVV10, optB88-vdW and RPBE are single points on those structures. optB88-vdW is close kin to rev-vdW-DF2, so their agreement shows little, and RPBE has no dispersion, so it binds large fragments too weakly. A star marks what is adsorbed. Each fragment is alone in its cell on a clean face, where a film that grows is crowded and rough. Energies are electronic, with no zero-point energy unless they say so. The slab is Mo99, with its lowest 45 atoms held, in a cell of 1.67 nm² by 25 Å, with a dipole correction. Its k-mesh is 2×2 shifted for structures and 2×2 shifted for energies, which are extrapolated from a Gaussian smearing of 0.2 eV. Each energy had a search for lower electronic states. rev-vdW-DF2's also tested for a magnet, and the other methods have spin only where it found one. Wavenumbers are with the slab held still, so by the reduced mass the stretch of a bond to one of its atoms is too low, by up to about half where that atom is much the lighter. Reactants and products are each at their lowest found, and apart, from runs that aren't among those timed here. Atoms count as bonded within 1.22 times the sum of their covalent radii plus 0.1 Å, and hollows of different stacking aren't told apart.", "search": "The learned potential PET-MAD began 32 scans, and refined the lowest, which it also tried at 24 other places. Another learned potential climbed from 32 copies of the lowest tops. DFT tried 2 of the lowest paths, and a lower one may exist. Moves between sites and conformers are taken to be faster than the step. One calculator jumped between all these structures, which is the likely cause of any warning on its trajectory's energy.", "known_errors": ["Against 15 barriers of small molecules on Ru, Rh, Ir and NiAl, derived from measurements (three are those of functionals that match molecular beams, one of them RPBE), the mean absolute error was 0.41 eV (46% of the mean size) in rev-vdW-DF2, 0.50 (55%) in r²SCAN+rVV10, 0.35 (39%) in optB88-vdW and 0.16 (18%) in RPBE. On average rev-vdW-DF2 put the 7 from the gas 0.56 eV (77%) too low, the 5 splittings on the surface 0.29 eV (31%) too low and the 3 recombinations 0.28 eV (22%) too high. In rev-vdW-DF2, 29 differences between them of over 0.2 eV (0.87 on average) were 58% off, and 86% had the right sign. So rev-vdW-DF2 missed our pass mark (0.2 eV and 25%, with differences under 50% off and 85% right in sign). RPBE met it. Trends between faces are barely tested. No measured case had a halogen, a precursor or a large ligand, or was on Mo or a silicide.", "In all 26 whole reactions that were checked against tabulated enthalpies (of metal halides, carbonyls and RuO₄), all four methods put the way from the gaseous precursor to the film too far uphill, by a mean 1.6 to 1.9 eV a molecule (47% to 57% of the mean size). Their spread doesn't show this error, and how it's shared among the steps is unknown.", "A random 162 steps were searched again on PET-MAD alone, about three times as hard and from another seed. In rev-vdW-DF2 its top was over 0.1 eV lower (about 14% of a typical barrier) in 24, and that much higher in 11. Only 10 of the lower ones were converged saddles that lead to the products, and those were at most 0.5 eV lower.", "As a test of the program alone, VASP made r²SCAN+rVV10 single points on the same structures for 1099 steps of smaller fragments without spin. Its barriers differed from our DFT code's by a mean 0.004 eV (0.6% of their mean size), and by at most 0.03."], "outcome": "The top is a saddle that was converged on DFT's forces, with a negative curvature along its mode. DFT relaxations from its two sides gave the structures before and after it. Those could stop at 0.05 eV/Å, so either may be a shelf and no true minimum.", "top_above_the_reactants_eV": {"rev-vdW-DF2": 0.48, "r²SCAN+rVV10": 0.54, "optB88-vdW": 0.45, "RPBE": 0.46, "range": "0.09 eV, 19% of their mean size (0.09 eV without RPBE)"}, "reaction_energy_eV": {"rev-vdW-DF2": -0.73, "r²SCAN+rVV10": -0.68, "optB88-vdW": -0.86, "RPBE": -1.13, "range": "0.45 eV, 53% of their mean size (0.18 eV without RPBE)", "signs": "agree"}, "rates": {"about": "By transition-state theory, at kT/h over the highest in free energy of the top and the two sides, with no tunnelling, diffusion or count of equivalent paths. Where two fragments meet, a constant is per site, and is to be multiplied by both coverages. The adsorbate's atoms vibrate harmonically on a rigid slab, with imaginary modes and those under 50 cm⁻¹ raised to that, which understates the entropy of what is loosely bound.", "°C": [200, 300, 400], "forward": {"rev-vdW-DF2_zero_point_change_to_the_top_eV": -0.04, "rev-vdW-DF2_prefactor_over_the_top_at_300_°C_per_s": "1.8e+13", "log10_rate_constant_per_s": {"rev-vdW-DF2": [8.4, 9.3, 9.9], "r²SCAN+rVV10": [7.9, 8.9, 9.6], "optB88-vdW": [8.8, 9.6, 10.2], "RPBE": [8.7, 9.5, 10.1], "range": [0.9, 0.7, 0.6], "range_without_RPBE": [0.9, 0.7, 0.6]}}, "backward": {"rev-vdW-DF2_zero_point_change_to_the_top_eV": -0.18, "rev-vdW-DF2_prefactor_over_the_top_at_300_°C_per_s": "2.7e+12", "log10_rate_constant_per_s": {"rev-vdW-DF2": [1.4, 3.4, 4.8], "r²SCAN+rVV10": [1.4, 3.4, 4.8], "optB88-vdW": [0.3, 2.5, 4.1], "RPBE": [-2.7, 0.1, 2.0], "range": [4.1, 3.3, 2.8], "range_without_RPBE": [1.1, 0.9, 0.7]}}}, "in_rev-vdW-DF2": {"apart": {"Mo(CH2CHCH2)Cp(CO)*": "Mo to 6 Mo; C to 1 Mo (×5); C to 2 Mo (×2); C to 3 Mo; C to 4 Mo; O to 3 Mo", "MoCp(CO)*": "Mo to 6 Mo; C to 4 Mo; O to 3 Mo", "CH2CHCH2*": "C to 2 Mo (×2); C to 1 Mo"}, "along_the_path": {"before": {"eV_against_the_top_on_the_structures_mesh": -0.47, "parting_Mo1–C7_Å": 2.38, "bonded": "Mo to 6 Mo; C to 1 Mo (×5); C to 2 Mo (×2); C to 3 Mo; C to 4 Mo; O to 3 Mo"}, "top": {"eV_against_the_top_on_the_structures_mesh": 0.0, "parting_Mo1–C7_Å": 2.9, "bonded": "Mo to 6 Mo; C to 1 Mo (×6); C to 2 Mo; C to 3 Mo; C to 4 Mo; O to 3 Mo"}, "after": {"eV_against_the_top_on_the_structures_mesh": -0.46, "parting_Mo1–C7_Å": 3.7, "bonded": "Mo to 6 Mo; C to 2 Mo (×3); C to 1 Mo (×4); C to 3 Mo; C to 4 Mo; O to 3 Mo"}}, "at_the_top": {"bonds_to_the_slab_Å": {"Mo1–Mo(s)": [2.56, 2.62, 2.63, 3.01, 3.02, 3.03], "C2–Mo(s)": [2.28], "C5–Mo(s)": [2.29], "C7–Mo(s)": [2.35], "C10–Mo(s)": [2.5, 2.52], "C12–Mo(s)": [2.31], "C14–Mo(s)": [2.28], "C16–Mo(s)": [2.51, 2.52, 2.65], "C18–Mo(s)": [2.16], "C20–Mo(s)": [2.19, 2.33, 2.38, 2.39], "O21–Mo(s)": [2.16, 2.33, 2.47]}, "own_bonds_Å": {"C2–C5": 1.44, "C5–C7": 1.47, "C10–C12": 1.45, "Mo1–C14": 2.39, "C12–C14": 1.48, "C14–C16": 1.51, "C10–C18": 1.46, "C16–C18": 1.47, "Mo1–C20": 2.08, "C20–O21": 1.41}, "bader_charge_e": -2.77, "bader_charges_e": {"Mo1": 0.52, "C2": -0.29, "C5": -0.17, "C7": -0.32, "C10": -0.22, "C12": -0.19, "C14": -0.32, "C16": -0.28, "C18": -0.22, "C20": -0.43, "O21": -1.07}, "work_function_eV": {"clean": 4.46, "with_it": 3.92}, "d_band_centre_of_the_bonded_atoms_when_clean_eV": -0.18, "largest_move_of_a_slab_atom_Å": 0.17, "wavenumbers_cm-1": "155i 69 86 119 125 143 156 165 182 196 203 245 269 284 287 333 357 367 398 432 465 483 541 562 610 628 669 722 737 760 803 807 835 835 865 869 888 928 947 958 964 983 1015 1125 1165 1170 1183 1222 1288 1296 1331 1369 1397 2650 2874 2901 2955 2979 3039 3057 3066 3068 3090", "structure_Å": "Mo1 0.00 0.00 0.83; C2 4.89 0.55 2.16; H3 5.88 0.41 2.62; H4 4.48 1.56 2.28; C5 3.99 -0.57 2.27; H6 4.40 -1.53 2.58; C7 2.52 -0.47 2.19; H8 2.14 0.53 2.45; H9 2.03 -1.26 2.79; C10 -0.89 4.38 2.19; H11 -1.53 5.08 2.72; C12 -1.21 2.98 2.02; H13 -2.03 2.49 2.56; C14 0.03 2.24 1.66; H15 0.32 1.46 2.42; C16 1.06 3.32 1.47; H17 2.13 3.06 1.60; C18 0.56 4.56 2.07; H19 1.14 5.22 2.71; C20 -1.75 -1.03 0.35; O21 -2.16 -2.26 0.90; Mo(s) -0.43 -0.79 -1.57; Mo(s) 1.91 0.57 -1.45; Mo(s) -2.53 0.77 -0.62; Mo(s) -0.14 2.19 -0.61; Mo(s) -0.29 -2.88 0.02; Mo(s) 2.03 -1.50 0.13; Mo(s) 4.45 -0.20 0.05; Mo(s) -2.17 3.84 0.11; Mo(s) 0.17 5.18 0.04; Mo(s) 2.25 3.60 -0.72; Mo(s) -2.86 -2.13 -1.46; Mo(s) -2.75 -4.33 0.02"}}, "notes": ["Whatever has over nine atoms other than H is in a wider cell than the rest. Each energy is taken against its own cell's clean slab."], "doubts": ["Some of these results are doubtful; see the notes after them."], "notes_on_the_results": {"doubts": ["Mo(CH2CHCH2)Cp(CO)* has a ring that lies on the slab, and holds its Mo by only one carbon, so it's well on the way to splitting."]}, "run_times": ["a search for a fragment's poses with the learned potential PET-MAD (120 atoms): 1,221 s on 16 vCPUs (AMD EPYC).", "a search for a step's saddles with the learned potential PET-MAD (120 atoms): 1,734 s on 16 vCPUs (Intel Xeon).", "rev-vdW-DF2 search for a saddle and its ends in our DFT code, with the learned potential PET-MAD choosing the steps (120 atoms): 1,489 s on 16 vCPUs (AMD EPYC).", "rev-vdW-DF2 relaxation of a slab in our DFT code (99 atoms): 82 s on 16 vCPUs (AMD EPYC).", "rev-vdW-DF2 single point on a slab in our DFT code, with a search for lower electronic states, 3 runs (99 to 120 atoms): 57 to 800 s each on 16 vCPUs (AMD EPYC).", "r²SCAN+rVV10 single point on a slab in our DFT code, with a search for lower electronic states, 2 runs (99 to 120 atoms): 197 to 311 s each on 16 vCPUs (AMD EPYC, Intel Xeon).", "optB88-vdW single point on a slab in our DFT code, with a search for lower electronic states, 2 runs (99 to 120 atoms): 79 to 90 s each on 16 vCPUs (AMD EPYC).", "RPBE single point on a slab in our DFT code, with a search for lower electronic states, 2 runs (99 to 120 atoms): 51 to 102 s each on 16 vCPUs (AMD EPYC, Intel Xeon).", "searches for saddles and their ends with a learned potential, and not DFT (120 atoms): 56 s on one shared H100.", "rev-vdW-DF2 force constants of an adsorbate by finite differences in our DFT code, 4 runs (120 atoms): 961 to 1,388 s each on 16 vCPUs (AMD EPYC)."]}